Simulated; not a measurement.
{"formula": "La4CuMn3O12", "space_group": "P-1", "property": "relaxed structure and formation energy", "method": {"name": "r²SCAN+U (U = 3 eV on Cu and 1.7 eV on Mn)", "program": "dft", "known_error": "On oxides, oxysalts and halides of mono- and divalent Cu in our tests, each left out of the fit of its elements' energies, it missed measured formation enthalpies by 0.02 eV per atom on average. Its competing phases and elements may have used any of our builds. Put on one zero, their energies agreed within 0.13 meV per atom in nine of ten, but about one magnetic run in fifty ended in another state."}, "notes": ["A learned potential took the relaxation's first steps, and DFT finished it. No distortion of lower symmetry was looked for, except any that an order of spins or orbitals brings, so the crystal may be unstable against one.", "The hull is built from a list of measured and predicted phases of these elements, in the same method. Most of those were relaxed by a learned potential and then loosely by DFT, which in a few left the potential's cell as it was.", "The energies of the metals with a U, and of O₂, F₂ and Cl₂, each have a shift that is fitted to measured formation enthalpies.", "The states at the Fermi level are averaged over about 0.1 eV.", "A label such as La1 counts that element's sites, in the structure's order.", "The formation energy is relative to double hcp La, Cu's fitted energy, Mn's fitted energy and O₂'s fitted energy.", "Our list of phases has no other structure of this formula, so none was compared.", "r²SCAN+U can choose the wrong magnetic order, or give one to a crystal that really has none."], "caution": "Some of these results are doubtful; see the notes after them.", "structure": {"cell": {"a": 5.551, "b": 5.591, "c": 7.732, "alpha": 90.21, "beta": 89.9, "gamma": 91.55}, "sites": [["La", "2i", 0.0088, 0.4616, 0.2463], ["La", "2i", 0.497, 0.968, 0.2464], ["Cu", "1a", 0, 0, 0], ["Mn", "1b", 0, 0, 0.5], ["Mn", "1e", 0.5, 0.5, 0], ["Mn", "1h", 0.5, 0.5, 0.5], ["O", "2i", 0.0695, 0.9896, 0.7479], ["O", "2i", 0.2333, 0.6968, 0.0387], ["O", "2i", 0.235, 0.71, 0.4631], ["O", "2i", 0.2735, 0.2154, 0.4614], ["O", "2i", 0.2976, 0.2215, 0.0393], ["O", "2i", 0.4245, 0.4873, 0.7552]], "relaxed_in": "r²SCAN+U (U = 3 eV on Cu and 1.7 eV on Mn)", "before_relaxation": {"source": "a guess, made by putting other elements into another crystal's structure, and relaxing or resizing it with learned potentials", "space_group": "P-1", "cell": {"a": 5.489, "b": 5.522, "c": 7.789, "alpha": 90.17, "beta": 90.21, "gamma": 90.47}, "sites": [["La", "2i", 0.0073, 0.4669, 0.2448], ["La", "2i", 0.4958, 0.9721, 0.2456], ["Cu", "1a", 0, 0, 0], ["Mn", "1b", 0, 0, 0.5], ["Mn", "1e", 0.5, 0.5, 0], ["Mn", "1h", 0.5, 0.5, 0.5], ["O", "2i", 0.0664, 0.9877, 0.739], ["O", "2i", 0.2252, 0.7024, 0.0343], ["O", "2i", 0.2257, 0.7252, 0.4619], ["O", "2i", 0.2753, 0.2248, 0.4639], ["O", "2i", 0.2963, 0.2207, 0.0326], ["O", "2i", 0.4332, 0.4918, 0.7516]]}}, "values": {"formation_energy_eV_per_atom": -2.862, "energy_above_hull_meV_per_atom": 0, "band_gap_eV": 0.0, "states_at_fermi_level_per_eV_per_atom": 0.07, "unenhanced_sommerfeld_coefficient_mJ_per_K2_per_mol_of_atoms": 0.17, "density_g_per_cm3": 6.76, "volume_Å3_per_atom": 12.0, "magnetic_order": "ferrimagnetic", "kind_of_order_is_decided_in_this_method": false, "net_moment_μB_per_formula_unit": 10.0, "dimensions_of_bonding": 3, "is_polar": false, "nearest_neighbours_Å": {"Mn–O": 1.89, "Cu–O": 1.99, "La–O": 2.4}, "neighbours": {"La1": "10 O at 2.40 to 3.15 Å [2 more O at 3.31 to 3.33 Å]", "La2": "9 O at 2.41 to 3.06 Å [3 more O at 3.16 to 3.24 Å]", "Cu": "6 O (2 at 1.99, 2 at 2.06 and 2 at 2.18 Å) [CuO₆ octahedron]", "Mn1 and Mn3": "6 O at 1.93 to 2.13 Å [MnO₆ octahedron]", "Mn2": "6 O (2 at 1.89, 2 at 1.92 and 2 at 1.94 Å) [MnO₆ octahedron]", "O1": "1 Mn at 1.96 Å, 1 Cu at 1.99 Å (Mn–O–Cu 157°) and 4 La (2 at 2.41 to 2.55 and 2 at 3.11 to 3.16 Å)", "O2 and O5": "1 Mn at 1.89 to 1.92 Å, 1 Cu at 2.06 to 2.18 Å and 3 La at 2.40 to 2.72 Å", "O3 and O4": "2 Mn at 1.93 to 2.13 Å (158 to 160° apart) and 3 La at 2.49 to 2.81 Å", "O6": "2 Mn at 1.94 and 2.02 Å (155° apart) and 4 La (2 at 2.43 to 2.59 and 2 at 3.06 to 3.15 Å)"}, "shortest_distances_of_other_pairs_Å": {"La–Cu": 3.2, "La–Mn": 3.23, "La–La": 3.83, "Cu–Mn": 3.87, "Mn–Mn": 3.87}, "lowest_mixture_of_other_formulas": [{"formula": "LaMnO3", "space_group": "Pnma", "share_of_atoms": 0.5, "formation_energy_eV_per_atom": -3.01, "structure_is_from": "the Materials Project"}, {"formula": "La2CuMnO6", "space_group": "P2_1/c", "share_of_atoms": 0.5, "formation_energy_eV_per_atom": -2.709, "structure_is_from": "our own calculations"}], "energy_above_that_mixture_meV_per_atom": -2}, "notes_on_the_results": {"notes": ["Through its 10 O, La1 shares faces with 2 La, 1 Cu and 3 Mn, edges with 4 La, 1 Cu and 3 Mn, and corners with 8 La. Through its 9 O, La2 shares faces with 2 La and 2 Mn, edges with 4 La, 2 Cu and 4 Mn, and corners with 6 La. Through its 6 O, Cu shares faces with 2 La, edges with 6 La, and corners with 6 Mn. Through its 6 O, Mn1 shares faces with 2 La, edges with 6 La, and corners with 2 Cu and 4 Mn (Mn–O–Mn 158 to 160°). Through its 6 O, Mn2 shares faces with 4 La, edges with 4 La, and corners with 4 Cu and 2 Mn (Mn–O–Mn 155°). Through its 6 O, Mn3 shares faces with 4 La, edges with 4 La, and corners with 6 Mn (Mn–O–Mn 155 to 160°).", "The relaxed crystal is itself among the listed phases, one built by analogy with a form of La₄NiMn₃O₁₂.", "Occupations of the d shells' natural orbitals, out of 1 for each spin, with U = 3 eV on Cu and 1.7 eV on Mn: Cu, majority 1.00 × 2, 0.99 × 3 and minority 1.00 × 2, 0.99, 0.96, 0.40; Mn1, majority 1.00, 0.99 × 2, 0.90, 0.55 and minority 0.24, 0.16, 0.09, 0.08, 0.07; Mn2, majority 0.99 × 3, 0.57, 0.51 and minority 0.32, 0.28, 0.12 × 2, 0.11; Mn3, majority 1.00, 0.99 × 2, 0.85, 0.58 and minority 0.22, 0.18, 0.09, 0.08, 0.07.", "The electrons with a U may settle in several states, and this is the lowest that a search found in this cell.", "It has no gap, as the valence and conduction bands overlap, by at least 0.29 eV.", "The crystal comes out as a metal with its U, which suits insulators: a U favours moments, and an order of charges or orbitals that would open a gap can be missed."]}, "run_times": {"relaxation_and_ground_state": ["The learned potential PET-OMat, first guess at the structure, which DFT may not use (20 atoms): 9 s on 4 vCPUs (AMD EPYC).", "r²SCAN+U single point, 48 runs (spin-polarised): from 8 s (20 atoms, 36 k-points) to 86 s (20 atoms, 378 k-points) on 16 vCPUs (AMD EPYC), summing to 29 min.", "r²SCAN+U single point, 6 runs (20 atoms, 24 k-points, spin-polarised, light settings): 15 to 22 s each on 4 vCPUs, summing to 1.9 min.", "r²SCAN+U search for the lowest filling of the orbitals, 2 runs (20 atoms, 12 k-points, spin-polarised, light settings): 21 s to 1.8 min each on 4 vCPUs.", "r²SCAN+U relaxation, 4 runs (spin-polarised): from 66 s (20 atoms, 150 k-points, 7 steps) to 2.4 min (40 atoms, 90 k-points, 8 steps) on 16 vCPUs (AMD EPYC), summing to 7.8 min.", "r²SCAN+U single point with band energies, 3 runs (20 atoms, 378 k-points, spin-polarised): from 53 s (bands at 23 k-points) to 89 s (bands at 454 k-points) on 16 vCPUs (AMD EPYC), summing to 3.4 min.", "Together these used 11 vCPU-hours."]}}